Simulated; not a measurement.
{"formula": "PaCu4Ag", "space_group": "F-43m", "property": "refractive index and optical absorption", "method": {"name": "r²SCAN by independent particles, moved to HSE06's gap, without excitons, local fields, phonons or spin–orbit coupling", "program": "dft", "known_error": "In our tests on 54 crystals with direct gaps over 1.2 eV, it missed the refractive index measured below the gap by 3% on average, while Abbe numbers were about a quarter too high, and absorption near the edge was often only half the measured."}, "notes": ["If p, d or f levels of Pa form a band edge, spin–orbit coupling mixes them, which can brighten a weak or forbidden transition, though not one that parity forbids. r²SCAN misplaces the f levels of Pa, so the transitions from or to them are unreliable.", "The onsets share the error of HSE06's gap. In our three tests on gaps that end in an empty f level, HSE06 without spin–orbit coupling lay 0 to 1.1 eV above the measured optical gap.", "The remaining notes are on the crystal's structure and ground state.", "Few compounds of Pa have been made, so a missing competing phase is likelier than usual.", "The ground state's two gaps alone don't show whether spin–orbit coupling has inverted the bands.", "In an intermetallic compound, boride, carbide or silicide of a transition metal, the gap in r²SCAN can be too wide as well as too narrow.", "With spin–orbit coupling a gap in r²SCAN is usually too narrow, unless the bands are inverted, so it needn't be nearer the real one than the gap without."], "caution": "Some of these results are doubtful; see the notes after them.", "values": {"refractive_index_at_long_wavelengths": 5.91, "electronic_permittivity": 34.9, "refractive_index_at_589_nm": 4.76, "abbe_number": null, "onset_of_direct_absorption_at_1_per_μm_eV": 0.8, "onset_above_band_gap_eV": 0.2, "onset_of_direct_absorption_at_10_per_μm_eV": 0.98, "direct_absorption_at_589_nm_per_μm": 63, "efficiency_of_an_ideal_solar_cell_0.5_μm_thick_by_direct_absorption_percent": 16.4}, "structure": {"cell": {"a": 7.1}, "sites": [["Pa", "4a", 0, 0, 0], ["Cu", "16e", 0.6236, 0.6236, 0.6236], ["Ag", "4c", 0.25, 0.25, 0.25]], "relaxed_in": "r²SCAN", "starting_structure": "a calculated one from the Open Quantum Materials Database"}, "ground_state": {"method": "r²SCAN", "program": "dft", "energy_above_hull_meV_per_atom": 0, "magnetic_order": "none"}, "notes_on_the_results": {"notes": ["Every transition is moved up by 0.31 eV, which makes the least direct gap 0.80 eV, as in HSE06. The band gap in HSE06 is 0.60 eV, and without phonons nothing is absorbed between the two.", "The transition across r²SCAN's least direct gap, at W, is weak: its Kane energy 2|p|²/m is 0.12 eV, as a mean over polarisations. The first transition at that point whose mean Kane energy is 1 eV or more lies 1.22 eV higher.", "Up to 8 eV, the mean ε₂, smoothed by 0.1 eV, has peaks of 50 at 1.2 eV, 15 at 3.9 eV and 8.0 at 6.6 eV.", "Light of 589 nm lies above the direct gap, so the index there is the real part of a complex one, which we haven't tested and which can change fast with the wavelength. The index doesn't rise from 656 nm to 486, where it is 3.89 and 3.62, so it has no Abbe number.", "Sunlight (AM1.5G) offers 62.2 mA/cm² above the band gap of 0.60 eV, of which a film 500 nm thick on a mirror, with no reflection at its front, absorbs 54.3 by direct transitions. With only the radiative loss of a perfect absorber with that gap, a film's efficiency would be 16.4%.", "Spin–orbit coupling, which is left out, narrows the least direct gap by 0.24 eV, and may move the onsets by as much. A solar cell's efficiency could be far from this one.", "Spin–orbit coupling may invert these bands, which would make this spectrum's edge false."]}, "run_times": {"this_property": ["HSE06 single point with band energies (6 atoms, 6×6×6 k-mesh, bands at 2 k-points): 44 s on 16 vCPUs (Intel Xeon).", "r²SCAN single point with independent-particle optics (6 atoms, 7×7×7 k-mesh, 86 bands, k·p interpolation between the k-points): 27 s on 4 vCPUs (Intel Xeon).", "r²SCAN single point with independent-particle optics (6 atoms, 7×7×7 k-mesh, 1 k-point for the optics, 20 empty bands): 12 s on 4 vCPUs (Intel Xeon).", "Together these used 14 vCPU-minutes."]}}